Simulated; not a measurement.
{"formula": "KLiF2", "space_group": "P4/nmm", "property": "band gap", "method": {"name": "HSE06, without phonons or spin–orbit coupling, but for the values that name the coupling", "program": "dft"}, "structure": {"origin_choice": 2, "cell": {"a": 3.763, "c": 7.409}, "sites": [["K", "2c", 0.25, 0.25, 0.3144], ["Li", "2c", 0.25, 0.25, 0.9214], ["F", "2a", 0.75, 0.25, 0], ["F", "2c", 0.25, 0.25, 0.6701]], "relaxed_in": "r²SCAN", "starting_structure": "a calculated one, made by putting other elements into a structure from the Materials Project or the Crystallography Open Database and relaxing it with the learned potential PET-OMat"}, "values": {"band_gap_eV": 8.9, "gap_type": "indirect", "valence_top_at": "A", "conduction_bottom_at": "Γ", "least_direct_gap_eV": 9.14, "least_direct_gap_at": "Γ", "band_gap_with_spin_orbit_eV": 8.9}, "ground_state": {"method": "r²SCAN", "program": "dft", "energy_above_hull_meV_per_atom": 7, "band_gap_eV": 7.58, "magnetic_order": "none"}, "notes_on_the_results": {"notes": ["Spin–orbit coupling doesn't change the gap in r²SCAN on this structure, and so is taken not to change HSE06's."], "on_the_method": {"known_error": "In our tests on 19 halides to which it gave over 6 eV, HSE06 was 2 eV narrower than the measured gap on average."}}, "run_times": {"this_property": ["HSE06 single point with band energies (8 atoms, 75 k-points, bands at 5 k-points): 6 s on 16 vCPUs (Intel Xeon 6975P-C).", "r²SCAN+SOC single point with band energies (8 atoms, 100 k-points, with a search for the band edges over many further k-points): 4 s on 16 vCPUs (AMD EPYC).", "Together these used 2.7 vCPU-minutes.", "Of these, the runs added for a study of the band edges with spin–orbit coupling (methods run: r²SCAN+SOC) used 64 vCPU-seconds.", "A calculation may also rest on runs that weren't added for it."]}}